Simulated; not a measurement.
{"property": "migration barrier, by several methods", "host": "GaN", "host_structure": "wurtzite", "defect": "interstitial Fe", "charge": 1, "unpaired_electrons": 3, "definition": "The highest point of the lowest path that was found on which the guest can travel without end in at least one direction, counted from the defect's lowest form (a form is a relaxed local minimum), at a fixed charge and spin. As for diffusion in equilibrium, the path needn't pass through that form, though a guest that starts there has to get out of it first. The guest may take a host atom's site while that atom stays beside it (within 3.3 Å for the lowest form, unless the path has a lower one, and about 4.7 Å on the way, or 0.3 Å more in the larger cell). It leaves out the energy to form the defect, and any trapping at others. That path is r²SCAN's, for travel within the (0 0 1) plane. A rough first look in r²SCAN tried the charges +3, +2, +1 and 0. This one was taken as the lowest of those over part of the gap. It needn't be the stable one at a given Fermi level.", "in_every_method": "The structures are r²SCAN's, in fixed supercells on the host's r²SCAN lattice, and the other methods' values are at those. A method shares the doubts of those that it builds on. There is no zero-point, thermal or spin–orbit term, and the two functionals have no added dispersion term. The number of unpaired electrons is held. A charged cell has a uniform background, and no correction, which would nearly cancel in a barrier.", "check_against_measurements": "Only the two functionals were set against measurements of anything like this defect. The search can miss a lower form or path, which no later method would mend, and a measured barrier can include trapping or be along a harder direction.", "methods": [{"method": "r²SCAN", "program": "dft", "how": "Plane-wave PAW DFT, on the host's r²SCAN lattice, with the supercell fixed and all atoms free. Forms were relaxed from many starts and joined by climbing-image elastic bands, in r²SCAN at 420 eV, in 96 sites with one mean-value k-point. The search then went on from its low forms and hops in 300 sites with one mean-value k-point. In all it took 182 relaxations and 143 bands in r²SCAN. r²SCAN's barrier is from single points on the deciding structures, at 520 eV with 2×2×2 k-points. Those runs were made earlier, and aren't among the times below.", "known_error": "It missed 10 loosely measured barriers of interstitials, most in nitrides, by 0.43 eV on average (at worst 1.15 too low).", "barrier_eV": 0.83}, {"method": "HSE06", "program": "dft", "how": "r²SCAN's value, plus the change from r²SCAN to HSE06 in self-consistent single points, in 96 sites at 520 eV with one mean-value k-point.", "known_error": "With its own structures it did about as well as r²SCAN on those.", "doubts": ["Some of these results are doubtful; see the notes after them."], "barrier_eV": 0.8, "notes_on_the_results": {"doubts": ["In earlier runs, with structures that HSE06 relaxed itself, its barrier was 0.96 eV, so r²SCAN's may not suit this or the later methods."]}}, {"method": "RPA+ on r²SCAN's orbitals", "program": "dft", "how": "r²SCAN's value, plus the change from r²SCAN to exact exchange with random-phase correlation and a local short-range correction, evaluated once on r²SCAN's orbitals. That is for the whole cell of 96 sites at 500 eV, without the cores' correlation, at the one k-point (½, ½, 0).", "known_error": "It wasn't checked on this sort of defect, and was no nearer than r²SCAN to other guests' measured barriers. Another k-point moved its change by up to 0.24 eV in a test with a small gap, and by 0.03 or less in four others.", "barrier_eV": 0.86, "each_run_with_its_scf": ["47.3 minutes on 32 vCPUs, with 38 GiB", "44.1 minutes on 32 vCPUs, with 38 GiB"]}, {"method": "RPA+ on HSE06's orbitals", "program": "dft", "how": "HSE06's value, plus the change from HSE06 to exact exchange with random-phase correlation and a local short-range correction, evaluated once on HSE06's orbitals. That is for the whole cell of 96 sites at 500 eV, without the cores' correlation, at the one k-point (½, ½, 0).", "known_error": "It wasn't checked on this sort of defect, and was no nearer than r²SCAN to other guests' measured barriers. Other k-points moved its change by up to 0.05 eV in five hops in Si and Ge.", "barrier_eV": 0.84, "each_run_with_its_scf": ["44.9 minutes on 60 vCPUs, with 50 GiB", "76.9 minutes on 60 vCPUs, with 50 GiB"]}, {"method": "CCSD(T) embedded in RPA+", "program": "dft", "how": "The value in RPA+ on HSE06's orbitals, plus the change when coupled cluster with singles, doubles and perturbative triples replaces it for 39 electrons on and around 1 Fe and 3 N, in the same cell and at the same k-point. It keeps about 8 to 11 virtual natural orbitals for each occupied one, with an MP2 correction for more. The rest of the crystal stays in RPA+.", "known_error": "It wasn't checked on this sort of defect, and was no nearer than r²SCAN to other guests' measured barriers. A larger region or more virtual orbitals moved it by up to 0.03 eV in five simple closed-shell hops.", "doubts": ["Some of these results are doubtful; see the notes after them."], "barrier_eV": 0.84, "each_run_with_its_scf_and_rpa": ["143.4 minutes on 60 vCPUs, with 50 GiB", "143.5 minutes on 60 vCPUs, with 50 GiB"], "notes_on_the_results": {"doubts": ["The program warned of embedding_open_shell_cut, as given below."]}}], "warnings_in_those_runs": {"correlation_precision": "With these settings, the correlated method runs partly below double precision.", "embedding_open_shell_cut": "Energy differences, such as spin gaps, can be wrong by several tenths of an eV."}, "structures": {"about": "r²SCAN's places in the smaller cell, in Å, of the atoms near the change, at the minimum and then at the saddle, where like atoms are paired by nearness. The saddle needn't lie beside the minimum, so the arrows needn't show a single hop, and an atom's periodic image may be nearer to the guest than the place that is shown. A star marks CCSD(T)'s region.", "unit_cell_ang": [[3.183, 0.0, 0.0], [-1.591, 2.757, 0.0], [0.0, 0.0, 5.183]], "supercell_ang": [[0.0, 0.0, -10.367], [9.549, -5.513, 0.0], [-9.549, -5.513, 0.0]], "atoms": ["Fe* 0.00 0.00 0.00 → -0.36 -0.67 -0.69", "N* 0.51 -1.77 0.19 → 0.25 -1.65 0.69", "N* -1.33 1.32 0.22 → -1.34 1.09 0.30", "N* -1.33 -0.74 -2.32 → -1.39 -0.62 -2.34", "N 1.83 1.09 0.30 → 1.85 1.10 0.30", "Ga -1.60 -0.82 1.19 → -1.54 -0.75 1.23", "Ga 0.31 -1.71 -1.80 → 0.56 -1.84 -2.26", "Ga 2.03 -0.80 1.03 → 1.91 -0.72 1.02", "Ga 0.28 2.19 1.03 → 0.26 2.03 0.94", "Ga -1.36 1.17 -1.78 → -1.39 1.28 -1.74", "Ga 1.88 1.12 -1.70 → 1.86 1.09 -1.66", "Ga -2.92 -1.65 -1.66 → -2.93 -1.63 -1.62", "N 1.89 -0.72 -2.34 → 2.05 -0.69 -2.45", "N -3.01 -1.69 0.31 → -2.99 -1.66 0.35", "N 0.28 2.05 -2.32 → 0.28 2.05 -2.30"]}, "run_times": ["r²SCAN single point, in the DFT code, 2 runs (97 atoms): 20 to 35 s each on 16 vCPUs (AMD EPYC).", "HSE06 single point, in the DFT code, 2 runs (97 atoms): 192 to 288 s each on 16 vCPUs (AMD EPYC).", "RPA+ single point on r²SCAN's orbitals, in the DFT code, 2 runs (97 atoms): 2,646 to 2,838 s each on 32 vCPUs (AMD EPYC).", "RPA+ single point on HSE06's orbitals, in the DFT code, 2 runs (97 atoms): 2,697 to 4,614 s each on 60 vCPUs (AMD EPYC, Intel Xeon).", "CCSD(T) within RPA+ single point on HSE06's orbitals, in the DFT code, 2 runs (97 atoms): 8,603 to 8,612 s each on 60 vCPUs (Intel Xeon)."]}